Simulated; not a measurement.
{"series": "Sharp joins with NbSi2(0001)", "what_changes": "the other conductor, and with it the match of the lattices", "about": "These values are gathered from the members' own records, and the series may have further members that aren't given here. A pair of members is compared in the methods that have both. The methods disagree on it if two put it in opposite orders, each by more than any stated margin, and it's otherwise too close to tell if one is within that margin. Signs are counted likewise. A percentage is null where the mean size is within the margin. Agreement between methods doesn't show that they're right.", "quantities": [{"quantity": "the specific resistance at 300 K, in fΩ m²", "methods_and_checks": [{"for": ["Cu(111)", "Ir(111)", "Mo(110)", "Rh(111)", "Ru(0001)", "W(110)"], "about": "Landauer transmission at zero bias between perfect leads, by plane-wave DFT, with every method on one structure. The value is 1/G − (1/G₁ + 1/G₂)/2, where G₁ and G₂ are the ballistic conductances of the two leads alone. This method missed its lab check. On sharp joins of 27 pairs of elemental metals, the main method differed from the resistances measured in cold, mostly sputtered multilayers by a factor of 1.8 on average, with 16 too high, and several off by over threefold. A magnet counted by a quarter of the sum of its two spins' resistances. Without the 4 pairs that mix most in those samples the mean factor was 1.6. Where two pairs' measurements differ by over 75%, it ordered them rightly 83% of the time. Through a layer of h-BN it was many orders of magnitude under the one measurement, whose transferred sheet may not have been in clean contact. We found no usable measurement for a conducting liner, a residue or a compound's join."}, {"for": ["Co(0001)"], "about": "Landauer transmission at zero bias between perfect leads, by plane-wave DFT, with every method on one structure. The value is 1/G − (1/G₁ + 1/G₂)/2, where G₁ and G₂ are the ballistic conductances of the two leads alone. In a magnet each spin's resistance is found alone, and the two are combined in parallel. This method missed its lab check. On sharp joins of 27 pairs of elemental metals, the main method differed from the resistances measured in cold, mostly sputtered multilayers by a factor of 1.8 on average, with 16 too high, and several off by over threefold. A magnet counted by a quarter of the sum of its two spins' resistances. Without the 4 pairs that mix most in those samples the mean factor was 1.6. Where two pairs' measurements differ by over 75%, it ordered them rightly 83% of the time. Through a layer of h-BN it was many orders of magnitude under the one measurement, whose transferred sheet may not have been in clean contact. We found no usable measurement for a conducting liner, a residue or a compound's join."}], "members": [{"member": "Cu(111)", "note": "4:1 cells of Cu:NbSi2, with their closest rows 28° apart and strains of up to 2.7%. Other forms, in r²SCAN: 4.8 (0.01 J/m² higher).", "r²SCAN": 5.0, "PBEsol": 4.73, "LAK": 5.19}, {"member": "Co(0001)"}, {"member": "Ir(111)", "note": "3:1 cells of Ir:NbSi2, with their closest rows 0° apart and strains of up to 0.9%.", "r²SCAN": 2.31, "PBEsol": 2.22, "LAK": 2.4, "PBEsol+SOC": 2.27}, {"member": "Mo(110)", "note": "11:4 cells of Mo:NbSi2, with their closest rows 11° apart and strains of up to 2.4%.", "r²SCAN": 2.23, "PBEsol": 2.13, "LAK": 2.34}, {"member": "Rh(111)", "note": "3:1 cells of Rh:NbSi2, with their closest rows 0° apart and strains of up to 1.5%. Other forms, in r²SCAN: 2.31 (0.01 J/m² higher).", "r²SCAN": 2.83, "PBEsol": 2.69, "LAK": 2.91}, {"member": "Ru(0001)", "note": "3:1 cells of Ru:NbSi2, with their closest rows 0° apart and strains of up to 1.2%.", "r²SCAN": 3.35, "PBEsol": 3.23, "LAK": 3.45}, {"member": "W(110)", "note": "11:4 cells of W:NbSi2, with their closest rows 11° apart and strains of up to 2.1%.", "r²SCAN": 2.84, "PBEsol": 2.68, "LAK": 3.06, "PBEsol+SOC": 2.88}]}, {"quantity": "the work of adhesion (the least, where several interfaces were parted), in J/m²", "methods_and_checks": ["Plane-wave DFT, at 0 K, with the other methods as single points. Works of adhesion missed our lab check, on 12 similar pairs, nearly all with Cu. Clean cells at 0 K differed from the measurements, most of which were made hot, by 99% of their size on average (10 too high)."], "members": [{"member": "Cu(111)", "note": "4:1 cells of Cu:NbSi2, with their closest rows 28° apart and strains of up to 2.7%.", "r²SCAN": 3.26, "PBEsol": 3.48, "RPBE": 2.56}, {"member": "Co(0001)"}, {"member": "Ir(111)", "note": "3:1 cells of Ir:NbSi2, with their closest rows 0° apart and strains of up to 0.9%.", "r²SCAN": 5.2, "PBEsol": 5.4, "RPBE": 4.44}, {"member": "Mo(110)", "note": "11:4 cells of Mo:NbSi2, with their closest rows 11° apart and strains of up to 2.4%.", "r²SCAN": 4.25, "PBEsol": 4.49, "RPBE": 3.68}, {"member": "Rh(111)", "note": "3:1 cells of Rh:NbSi2, with their closest rows 0° apart and strains of up to 1.5%.", "r²SCAN": 5.05, "PBEsol": 5.31, "RPBE": 4.31}, {"member": "Ru(0001)", "note": "3:1 cells of Ru:NbSi2, with their closest rows 0° apart and strains of up to 1.2%.", "r²SCAN": 5.06, "PBEsol": 5.3, "RPBE": 4.34}, {"member": "W(110)", "note": "11:4 cells of W:NbSi2, with their closest rows 11° apart and strains of up to 2.1%.", "r²SCAN": 4.47, "PBEsol": 4.71, "RPBE": 3.9}]}]}